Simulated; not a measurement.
{"formula": "LiHC2O2", "space_group": "P-1", "property": "Seebeck coefficient against doping and temperature", "of": {"carriers": "electrons"}, "method": {"name": "Boltzmann equation at a constant relaxation time, on r²SCAN's bands with spin–orbit coupling", "program": "The DFT code and BoltzTraP2 26.3.1", "known_error": "In our only tests with gaps over 1 eV in r²SCAN, on three oxides and TiCoSb, whose gaps reach 2.2 eV, it fell short of all 14 measured coefficients, typically by a third."}, "notes": ["BoltzTraP2 interpolated the bands from 369 k-points that symmetry leaves distinct, and misses further points near the edges by about 1 meV.", "Each mass is that of one parabolic band with as many electrons and the same conductivity or Seebeck coefficient.", "The values without an axis are for grains of all orientations side by side. In so low a symmetry the axes are the conductivity's principal ones, which are found anew at each doping and temperature.", "While one sign of carrier conducts, the coefficient depends on how the relaxation time changes with energy, and not on its length. The second set of values has scattering in proportion to the density of states, which in doped crystals missed measurements by more, nearly always falling short, and sometimes had the wrong sign.", "Doping only moves the Fermi level in the static crystal's bands, which is crude at 10²¹ per cm³. Phonon drag and polarons are left out, and whether the crystal can be so doped or so heated isn't calculated.", "The remaining notes are on the crystal's structure and ground state.", "The gap in r²SCAN is typically 20 to 30% too narrow, by our tests."], "caution": "Some of these results are doubtful; see the notes after them.", "structure": {"cell": {"a": 3.329, "b": 4.932, "c": 7.445, "alpha": 77.04, "beta": 86.69, "gamma": 78.76}, "sites": [["Li", "2i", 0.0504, 0.3222, 0.3779], ["H", "2i", 0.3568, 0.3225, 0.9499], ["C", "2i", 0.3, 0.0619, 0.7527], ["C", "2i", 0.4175, 0.1058, 0.9323], ["O", "2i", 0.0968, 0.2726, 0.6457], ["O", "2i", 0.3971, 0.8182, 0.7165]], "relaxed_in": "r²SCAN", "starting_structure": "a measured one from the Crystallography Open Database"}, "values": {"net_doping_per_cm3": [1e+18, 1e+19, 1e+20, 1e+21], "seebeck_coefficient_microvolt_per_K": {"300 K": [-719, -521, -325, -142], "600 K": [-791, -593, -395, -199], "900 K": [-815, -616, -418, -218]}, "seebeck_coefficient_with_scattering_by_density_of_states_microvolt_per_K": {"300 K": [-662, -464, -269, -95], "600 K": [-745, -547, -349, -156], "900 K": [-783, -584, -386, -188]}, "seebeck_coefficient_by_axis_microvolt_per_K": {"best conducting": {"300 K": [-712, -514, -317, -134], "600 K": [-782, -584, -386, -191], "900 K": [-809, -611, -412, -216]}, "second": {"300 K": [-733, -535, -338, -156], "600 K": [-804, -606, -407, -210], "900 K": [-823, -625, -426, -221]}, "third": {"300 K": [-704, -506, -310, -132], "600 K": [-778, -580, -382, -186], "900 K": [-804, -606, -407, -207]}}, "conductivity_over_relaxation_time_1e18_per_ohm_m_s": {"300 K": [0.0069, 0.069, 0.68, 6.0], "600 K": [0.0049, 0.049, 0.48, 4.5], "900 K": [0.0036, 0.036, 0.36, 3.3]}, "conductivity_over_relaxation_time_by_axis_1e18_per_ohm_m_s": {"best conducting": {"300 K": [0.011, 0.11, 1.1, 9.1], "600 K": [0.0072, 0.071, 0.71, 6.4], "900 K": [0.0051, 0.051, 0.5, 4.7]}, "second": {"300 K": [0.0078, 0.078, 0.78, 7.3], "600 K": [0.0062, 0.062, 0.62, 5.8], "900 K": [0.0048, 0.048, 0.48, 4.5]}, "third": {"300 K": [0.002, 0.02, 0.19, 1.6], "600 K": [0.0013, 0.013, 0.12, 1.1], "900 K": [0.00088, 0.0088, 0.087, 0.8]}}, "fermi_level_above_the_conduction_band_bottom_eV": {"300 K": [-0.15, -0.1, -0.03, 0.04], "600 K": [-0.37, -0.25, -0.13, 0.0], "900 K": [-0.61, -0.43, -0.25, -0.06]}, "conductivity_mass_in_electron_masses": {"300 K": [4.1, 4.1, 4.2, 4.7], "600 K": [5.8, 5.8, 5.8, 6.3], "900 K": [7.8, 7.8, 7.9, 8.5]}, "seebeck_mass_in_electron_masses": {"300 K": [5.8, 5.8, 5.8, 5.7], "600 K": [5.0, 5.0, 5.0, 4.7], "900 K": [4.0, 4.0, 4.0, 3.7]}, "highest_power_factor_over_relaxation_time_1e10_W_per_m_K2_s": {"300 K": 12, "600 K": 18, "900 K": 16}, "doping_at_that_power_factor_per_cm3": {"300 K": 8e+20, "600 K": 1e+21, "900 K": 1e+21}, "seebeck_coefficient_at_that_power_factor_microvolt_per_K": {"300 K": -162, "600 K": -199, "900 K": -218}, "gap_of_these_bands_eV": 3.59}, "ground_state": {"method": "r²SCAN", "program": "dft", "energy_above_hull_meV_per_atom": 159, "magnetic_order": "none"}, "notes_on_the_results": {"notes": ["The bands have a gap of 3.59 eV, against a gap of 3.59 eV without spin–orbit coupling.", "Within 0.3 eV of their bottom, the conduction bands have minima at a point near k = (0.52, 0.25, 0.13) (2 valleys) and at the zone-boundary point k = (0, 0.5, 0) (one valley, 0.09 eV higher). Here k is in the reciprocal axes of the conventional cell. Valleys with a barrier of under 15 meV between them count as one.", "The highest power factor is sought among the dopings of 10¹⁷ to 10²¹ per cm³ that give the coefficient the carriers' own sign, and leave the Fermi level within 0.5 eV of the gap. At 600 and 900 K it is still rising at one of those limits."]}, "run_times": {"this_property": ["r²SCAN+SOC single point with band energies, 2 runs (12 atoms, 100 k-points): 9 s (bands at 170 k-points) and 10 s (bands at 239 k-points) on 16 vCPUs (AMD EPYC).", "BoltzTraP2, band interpolation and Boltzmann transport (12 atoms, 8 bands, 369 irreducible k-points): 7 s on 4 vCPUs (AMD EPYC).", "BoltzTraP2, band interpolation and search for valleys (12 atoms, 8 bands, 369 irreducible k-points): 3 s on 4 vCPUs (AMD EPYC).", "Together these used 5.7 vCPU-minutes."]}}